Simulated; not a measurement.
{"formula": "Ba2Au2In3", "space_group": "C2/m", "property": "orbital make-up of the electronic states", "method": {"name": "r²SCAN, with Löwdin's projections of the states", "program": "our DFT code", "known_error": "In our tests on 61 crystals, our DFT code and VASP agreed within 0.05 eV on a centre and 1 point on a share nine times in ten, but another choice of orbitals often changes a share by 10 to 60% of itself, and typically moves a centre by 0.1 eV, or by 0.3 for an early metal's d and 0.7 for a metal's p."}, "notes": ["Our DFT code projects the states on free atoms' orbitals, made orthogonal by Löwdin's method, and our own script averages over energy, so counts and shares are approximate.", "A shell's centre is the mean energy of the middle 80% of its filled states, over all its element's atoms, and its marks are the means around their 10% and 90% points. Its count includes its share of the bonds, so a formally empty shell has one too.", "Energies are from the Fermi level, and states are counted down to −12 eV, or −17 for Ba 5p, In 5s and In 5p. A shell may have gaps between its marks, so its centre is a mean and needn't be a level. Weight in a distant band can pull a mark far out, and the centre too.", "Densities of states are of both spins, and are converged to about 5%, except beside narrow peaks and in dips. Those at the Fermi level are averaged over about 0.1 eV, so beside a steep edge they take in its tail.", "The rest of the states lies in shells that aren't named, such as most elements' outer s, or in no orbital, as between the atoms. Most metals' empty p shells aren't projected on, so their neighbours' counts and shares take in part of that weight.", "The empty d shell of Ba is projected on for the shares, and not for the counts.", "The d shell of Ba is wide enough to take in part of the neighbours' states, so its weight at the Fermi level can be too high.", "These states are calculated without spin–orbit coupling, which would split Au 5d, Ba 5p and In 5p."], "values": {"filled_shells": {"Ba 5p": {"electrons_per_atom": 6.0, "centre_eV": -14.08, "lower_mark_eV": -14.4, "upper_mark_eV": -13.8}, "Au 5d": {"electrons_per_atom": 9.7, "centre_eV": -4.75, "lower_mark_eV": -5.5, "upper_mark_eV": -4.0}, "In 5s": {"electrons_per_atom": 1.4, "centre_eV": -5.32, "lower_mark_eV": -8.0, "upper_mark_eV": -1.7}, "In 5p": {"electrons_per_atom": 2.5, "centre_eV": -2.58, "lower_mark_eV": -7.2, "upper_mark_eV": -0.3}}, "states_at_the_fermi_level_per_eV_per_atom": 0.57, "mean_states_per_eV_per_atom_in_ranges_from_the_fermi_level": {"−1.5 to 0 eV": 0.46, "−0.3 to 0 eV": 0.55, "0 to 0.3 eV": 0.53, "0 to 1.5 eV": 0.57}, "shares_at_the_fermi_level_percent": {"In 5p": 41, "Ba 5d": 37, "In 5s": 5, "Au 5d": 5, "the rest": 12}, "states_at_the_fermi_level_per_eV_per_atom_of_its_element": {"Ba 5d": 0.73, "Au 5d": 0.097, "In 5s": 0.071, "In 5p": 0.54}}, "structure": {"cell": {"a": 12.214, "b": 4.59, "c": 8.323, "beta": 119.69}, "sites": [["Ba", "4i", 0.3672, 0, 0.2268], ["Au", "4i", 0.3525, 0, 0.7902], ["In", "2a", 0, 0, 0], ["In", "4i", 0.1403, 0, 0.4329]], "relaxed_in": "r²SCAN", "starting_structure": "a calculated one from the Alexandria database"}, "ground_state": {"method": "r²SCAN", "program": "our DFT code", "energy_above_hull_meV_per_atom": 90, "magnetic_order": "none"}, "notes_on_the_results": {"notes": ["Within 1.5 eV of the Fermi level the density of states, per eV and atom and averaged over about 0.1 eV, is highest (0.81) at +1.20 eV. Within 1.5 eV of the Fermi level it is lowest (0.28) at −1.25 eV."]}, "run_times": {"this_property": ["Our DFT code, r²SCAN single point with density of states, 2 runs (7 atoms, 9×9×9 k-mesh, 17×17×17 k-mesh for the density of states): 93 s to 1.7 min each on 16 vCPUs (AMD EPYC).", "Of these, the runs added for the analysis of the shells (methods run: r²SCAN) used 27 vCPU-minutes.", "Of these, the runs added for the analysis of the Fermi level (methods run: r²SCAN) used 25 vCPU-minutes.", "A calculation may also rest on runs that weren't added for it."]}}